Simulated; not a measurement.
{"formula": "ZnAl2O4", "space_group": "Fd-3m", "property": "the elastic constants, and the bulk, shear and Young's moduli", "method": {"name": "small strains, starting from the crystal as relaxed in rev-vdW-DF2", "program": "VASP 6.6.1", "run_in": "rev-vdW-DF2", "as_run": ["VASP strained the relaxed crystal, in rev-vdW-DF2."], "in_general": "The cell is strained slightly along each independent direction, its atoms are relaxed, and the elastic constants are read from the stresses, in the ground state's own method and magnetic order. The moduli are Hill's means for a dense polycrystal at 0 K. They say how a perfect crystal gives at first, and nothing of when it yields or breaks. Our DFT code, VASP or ABINIT gives the forces and stresses, and our own scripts fit the constants to them. Outside our DFT code they also relax the atoms, and they correct VASP's stress for its cutoff."}, "notes": ["VASP strained the relaxed crystal, in rev-vdW-DF2."], "values": {"bulk_modulus_in_GPa": 196, "shear_modulus_in_GPa": 104, "Young's_modulus_in_GPa": 264}, "structure": {"origin_choice": 2, "cell": {"a": 8.132}, "sites": [["Zn", "8a", 0.125, 0.125, 0.125], ["Al", "16d", 0.5, 0.5, 0.5], ["O", "32e", 0.2642, 0.2642, 0.2642]], "relaxed_in": "rev-vdW-DF2", "starting_structure": "a measured one from the Crystallography Open Database"}, "notes_on_the_results": {"notes": ["Elastic constants in GPa (atoms relaxed under strains of about 1%): C₁₁ = 284, C₁₂ = 152, C₄₄ = 140.", "A polycrystal, by Hill's mean: bulk modulus 196 GPa, shear modulus 104 GPa, Young's modulus 264 GPa, Poisson's ratio 0.28."]}, "run_times": {"this_calculation": ["The learned potential PET-OMat, finite-difference Hessian to precondition DFT's relaxation, 3 runs (14 atoms): 10 to 16 s each on 4 vCPUs (Intel Xeon), summing to 37 s.", "VASP, rev-vdW-DF2 relaxation in a fixed cell for the elastic constants, 3 runs (14 atoms, 5×5×5 k-mesh): from 41 s (1 step) to 3.0 min (3 steps) on 16 vCPUs (AMD EPYC), summing to 6.2 min.", "Together these used 1.7 vCPU-hours."]}}